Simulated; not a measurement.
{"formula": "Ag2Cu2Cl5", "space_group": "P2_1/m", "property": "magnetic ground state among collinear orders", "method": {"name": "r²SCAN+rVV10", "program": "dft", "known_error": "On insulators without a U in our tests, it told rightly whether a magnet has a net moment or is an antiferromagnet in 124 of 135, missed measured ordered moments by 0.4 μB on average, and gave an order to 9 of 22 that really have none. Its competing phases and elements may have used any of our builds. Put on one zero, their energies agreed within 0.13 meV per atom in nine of ten, but about one magnetic run in fifty ended in another state."}, "notes": ["The moments are spins alone, and a site's is that within a sphere whose radius is about 0.4 of its atom's shortest bond.", "A label such as Cl4 counts that element's sites, in the structure's order.", "r²SCAN binds monovalent Cu in halides too weakly against divalent Cu and the metal, by 0.3 to 0.5 eV for each Cu atom in our tests against measurement. So it makes the real CuCl, CuBr and CuI unstable, and halides with less Cu too stable.", "Without a U, the gap in r²SCAN+rVV10 of a compound with moments on an open d shell can be several times too narrow."], "caution": "Some of these results are doubtful; see the notes after them.", "structure": {"cell": {"a": 6.438, "b": 7.049, "c": 8.8, "beta": 110.36}, "sites": [["Ag", "2e", 0.3175, 0.25, 0.1585], ["Ag", "2e", 0.6542, 0.25, 0.9804], ["Cu", "4f", 0.006, 0.0479, 0.694], ["Cl", "2a", 0, 0, 0], ["Cl", "2e", 0.1381, 0.25, 0.3931], ["Cl", "2e", 0.7352, 0.25, 0.6112], ["Cl", "4f", 0.3676, 0.0067, 0.7802]], "relaxed_in": "r²SCAN+rVV10", "starting_structure": "a calculated one from the Alexandria database"}, "values": {"magnetic_order": "antiferromagnetic", "kind_of_order_is_decided_in_this_method": true, "net_moment_μB_per_formula_unit": 0.0, "site_moments_μB": {"Cu": [0.31, -0.31], "Cl4": [0.03, -0.03], "Cl3": [0.06, -0.06]}, "list_of_orders_from_another_structure_or_filling": [{"order": "the ground state's order (spins opposed in half of the Cu–Cu pairs at 3.52 Å, 1/4 at 3.88 Å and half at 5.52 Å)", "energy_meV_per_magnetic_atom": -10.0}, {"order": "spins opposed in none of the Cu–Cu pairs at 3.52 Å, none at 3.88 Å and all at 5.52 Å", "energy_meV_per_magnetic_atom": -0.7}, {"order": "parallel spins", "energy_meV_per_magnetic_atom": 0}, {"order": "spins opposed in none of the Cu–Cu pairs at 3.52 Å, all at 3.88 Å and all at 5.52 Å", "energy_meV_per_magnetic_atom": 0.6}]}, "ground_state": {"method": "r²SCAN+rVV10", "program": "dft", "energy_above_hull_meV_per_atom": 40}, "notes_on_the_results": {"notes": ["By their coarse meshes of k-points, the list's energies can be several meV off.", "The runs in the list of orders had another structure, spin state or filling of the orbitals than the ground state, so their energies don't measure the coupling of its spins.", "The crystal's relaxation began in space group C2/m with 9 atoms in the primitive cell, and didn't keep that symmetry.", "Spins are parallel out to 2.85 Å, and opposed in half of the Cu–Cu pairs at 3.46 Å and in all at 4.20 Å. The spins form (011) layers 2.2 to 3.2 Å apart, two up and two down. The pairs that Cl bridges at over 140° are Cu–Cl–Cu at 5.45 Å (180°), half opposed.", "This is the lowest state found from 25 collinear starts. The list's distances and energies, per Cu, are from rougher runs with fewer k-points, on one structure from earlier in the search, far from the final one. With the two compared states relaxed and with the full k-points, this state lies 6.7 meV per Cu below parallel spins. In the list, the states at −0.7, 0 and +0.6 are metals.", "Parallel spins gain 54 meV per Cu by a distortion that changes the crystal's symmetry, to which an opposed order led, and the comparison allows for that."]}}